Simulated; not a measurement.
{"formula": "VAsTe", "space_group": "Immm", "property": "magnetic ground state among collinear orders", "method": {"name": "r²SCAN", "program": "dft", "known_error": "On metals of V to Ni other than oxides and halides in our tests, it told rightly whether a magnet has a net moment or is an antiferromagnet in 82 of 96, made strong magnets' net moments 14% too large on average, and gave moments to 13 of 22 that have no magnetic order. Its competing phases and elements may have used any of our builds. Put on one zero, their energies agreed within 0.13 meV per atom in nine of ten, but about one magnetic run in fifty ended in another state."}, "notes": ["The moments are spins alone, and a site's is that within a sphere whose radius is about 0.4 of its atom's shortest bond.", "The values with spin–orbit coupling rest on a further run, with no atom moved and the spins started along c. All the others leave it out.", "Plain r²SCAN's moments in the antiferromagnetic metals that we tested were about right where the measured ones are large, but 1 to 2 μB too high where those are about 2 μB or less. Plain r²SCAN also gives moments, small or large, to many metals that have no magnetic order."], "caution": "Some of these results are doubtful; see the notes after them.", "structure": {"cell": {"a": 3.514, "b": 5.503, "c": 12.402}, "sites": [["V", "4i", 0, 0, 0.3758], ["As", "4g", 0, 0.2752, 0], ["Te", "4j", 0.5, 0, 0.2046]], "relaxed_in": "r²SCAN", "starting_structure": "a calculated one from the Alexandria database"}, "values": {"magnetic_order": "antiferromagnetic", "kind_of_order_is_decided_in_this_method": true, "net_moment_μB_per_formula_unit": 0.0, "site_moments_μB": {"V": [1.3, -1.3], "As": [0.11, -0.11], "Te": [0.06, -0.06]}, "with_spin_orbit": {"sizes_of_spin_moments_μB": {"V": 1.29}}, "without_it_on_the_same_k_points": {"sizes_of_spin_moments_μB": {"V": 1.28}}, "list_of_orders": [{"order": "the ground state's order (spins opposed in none of the V–V pairs at 3.09 Å, none at 3.52 Å, half at 4.51 Å and all at 5.52 Å)", "energy_meV_per_magnetic_atom": -22}, {"order": "spins opposed in none of the V–V pairs at 3.09 Å, none at 3.52 Å, all at 4.51 Å and none at 5.52 Å", "energy_meV_per_magnetic_atom": -11.5}, {"order": "parallel spins", "energy_meV_per_magnetic_atom": 0}, {"order": "spins opposed in all of the V–V pairs at 3.09 Å, all at 3.52 Å, half at 4.51 Å and none at 5.52 Å", "energy_meV_per_magnetic_atom": 10.5}]}, "ground_state": {"method": "r²SCAN", "program": "dft", "energy_above_hull_meV_per_atom": 144}, "notes_on_the_results": {"notes": ["By their coarse meshes of k-points, the list's energies can be several meV off.", "Spins are parallel out to 3.51 Å, and opposed in half of the V–V pairs at 4.52 Å and in none at 4.67 Å. The spins form (011) layers 1.2 to 3.8 Å apart, two up and two down. The pairs that Te bridges at over 140° are V–Te–V at 5.50 Å (140°), all opposed.", "This is the lowest state found from 11 collinear starts. The list's distances and energies, per V, are from rougher runs with fewer k-points, on the structure relaxed from parallel spins. With the two compared states relaxed and with the full k-points, this state lies 26 meV per V below parallel spins. The list leaves out further states, from +14.8 up.", "In its magnetic order, a distortion strains the crystal by up to 0.4% and shifts atoms by up to 0.04 Å, which is averaged out in the structure that is given."]}}